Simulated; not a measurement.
{"formula": "C10H7NS", "space_group": "P-1", "property": "relaxed structure and formation energy", "method": {"name": "r²SCAN+rVV10", "program": "dft", "known_error": "On molecular and organic crystals with hydrogen in our tests, none with a Hubbard U, it put 14 formation energies 0.1 eV per atom below their measured enthalpies, and made volumes 5% too small, on average. Its competing phases and elements may have used any of our builds. Put on one zero, their energies agreed within 0.13 meV per atom in nine of ten, but about one magnetic run in fifty ended in another state."}, "notes": ["The hull is built from a list of measured and predicted phases of these elements, in the same method. Most of those were relaxed by a learned potential and then loosely by DFT, which in a few left the potential's cell as it was.", "The formation energy leaves out zero-point energy, which matters with so much hydrogen.", "The cohesive energy is relative to free atoms, and not to free molecules.", "An organic compound can lie far above the hull and still keep, since its bonds change only over high barriers.", "The groups are judged by their atoms' distances, and leave out bonds to metals.", "A label such as C1 counts that element's sites, in the structure's order.", "The formation energy is relative to graphite, H₂ molecules, N₂ molecules and orthorhombic S₈.", "Our list of phases has no other structure of this formula, so none was compared.", "In a crystal of molecules, the gap in r²SCAN+rVV10 was typically 35 to 45% narrower than by G₀W₀ in our tests."], "values": {"formation_energy_eV_per_atom": 0.052, "energy_above_hull_meV_per_atom": 214, "cohesive_energy_eV_per_atom": 5.28, "band_gap_eV": 3.34, "gap_is_direct": false, "least_direct_gap_eV": 3.39, "density_g_per_cm3": 1.41, "volume_Å3_per_atom": 10.74, "magnetic_order": "none", "covalent_groups_of_non_metals_per_formula_unit": {"C10H7NS": 1}, "dimensions_of_bonding": 0, "is_polar": false, "nearest_neighbours_Å": {"C–H": 1.08, "C–N": 1.16, "C–C": 1.38, "C–S": 1.73}, "neighbours": {"C1, C7, C9 and C10": "1 H at 1.08 Å and 2 C at 1.38 to 1.40 Å (C–C–C 118 to 121°)", "C2 and C4": "3 C at 1.38 to 1.44 Å", "C3 and C6": "2 C at 1.38 to 1.48 Å (122 to 127° apart) and 1 S at 1.73 to 1.74 Å", "C5": "1 N at 1.16 Å and 1 C at 1.41 Å (N–C–C 179°)", "C8": "3 H at 1.09 Å and 1 C at 1.48 Å", "H1, H2, H3, H4, H5, H6 and H7": "1 C at 1.08 to 1.09 Å", "N": "1 C at 1.16 Å", "S": "2 C at 1.73 and 1.74 Å (93° apart)"}, "lowest_mixture_of_other_formulas": [{"formula": "C", "share_of_atoms": 0.487}, {"formula": "(NH4)2S", "space_group": "Fm-3m", "share_of_atoms": 0.217, "formation_energy_eV_per_atom": -0.377, "structure_is_from": "OQMD"}, {"formula": "CH4", "space_group": "I-43m", "share_of_atoms": 0.197, "formation_energy_eV_per_atom": -0.258, "structure_is_from": "the Materials Project"}, {"formula": "(NH4)2S5", "space_group": "P2_1/c", "share_of_atoms": 0.099, "formation_energy_eV_per_atom": -0.3, "structure_is_from": "the Materials Project"}], "energy_above_that_mixture_meV_per_atom": 214}, "measured": ["Measured at 100 K: a = 6.903 Å, b = 7.374 Å, c = 9.350 Å, α = 68.86°, β = 73.29° and γ = 84.25° (Chemical Science, 2020; COD 1557067). The relaxed volume is 4.0% smaller. In the measured cell, the relaxed fractional coordinates put every atom but H within 0.17 Å of its measured place, and every H within 0.29 Å. A measured place of H is often rough, above all where it was found with X-rays, which hardly see H and put it too near the atom that it is bonded to.", "Measured: volume 11.19 Å³/atom (100 K, diffraction)."], "structure": {"cell": {"a": 6.865, "b": 7.216, "c": 9.345, "alpha": 68.33, "beta": 71.74, "gamma": 85.12}, "sites": [["C", "2i", -0.0045, 0.176, 0.309], ["C", "2i", 0.0338, 0.7102, 0.0997], ["C", "2i", 0.0366, 0.2032, 0.1468], ["C", "2i", 0.1151, 0.7331, 0.9321], ["C", "2i", 0.1506, 0.6462, 0.2082], ["C", "2i", 0.1699, 0.2451, 0.854], ["C", "2i", 0.2009, 0.7883, 0.6071], ["C", "2i", 0.2984, 0.2539, 0.6911], ["C", "2i", 0.3122, 0.6992, 0.8451], ["C", "2i", 0.3536, 0.7276, 0.6835], ["H", "2i", 0.1147, 0.1329, 0.3673], ["H", "2i", 0.2347, 0.8028, 0.482], ["H", "2i", 0.2193, 0.3324, 0.6021], ["H", "2i", 0.3306, 0.1036, 0.6891], ["H", "2i", 0.4299, 0.6488, 0.9046], ["H", "2i", 0.4453, 0.3313, 0.6568], ["H", "2i", 0.5053, 0.6976, 0.6173], ["N", "2i", 0.2482, 0.5926, 0.2964], ["S", "2i", 0.2688, 0.1737, 0.0142]], "relaxed_in": "r²SCAN+rVV10", "before_relaxation": {"source": "a measured one from the Crystallography Open Database", "space_group": "P-1", "cell": {"a": 6.903, "b": 7.374, "c": 9.35, "alpha": 68.86, "beta": 73.29, "gamma": 84.25}, "sites": [["C", "2i", 0.0101, 0.1833, 0.3033], ["C", "2i", 0.0309, 0.7143, 0.1014], ["C", "2i", 0.046, 0.2058, 0.1428], ["C", "2i", 0.1064, 0.7303, 0.936], ["C", "2i", 0.1526, 0.6506, 0.2107], ["C", "2i", 0.1681, 0.2361, 0.8554], ["C", "2i", 0.1813, 0.7748, 0.6167], ["C", "2i", 0.2917, 0.2375, 0.6952], ["C", "2i", 0.2993, 0.6899, 0.8529], ["C", "2i", 0.3349, 0.7129, 0.694], ["H", "2i", 0.114, 0.1406, 0.356], ["H", "2i", 0.2089, 0.7884, 0.5078], ["H", "2i", 0.2208, 0.3113, 0.615], ["H", "2i", 0.3121, 0.1037, 0.6961], ["H", "2i", 0.4041, 0.6473, 0.9047], ["H", "2i", 0.4231, 0.2984, 0.6691], ["H", "2i", 0.4655, 0.6862, 0.6364], ["N", "2i", 0.2517, 0.5989, 0.2976], ["S", "2i", 0.2723, 0.1673, 0.0151]]}}, "notes_on_the_results": {"notes": ["DFT reaches this structure both by itself and after a learned potential has taken the relaxation's first steps. No distortion of lower symmetry was looked for, except any that an order of spins or orbitals brings, so the crystal may be unstable against one.", "The strongest bonds, judged by their lengths, form separate C₁₀H₇NS groups, and the shortest contact between those is H–H at 2.38 Å. Between atoms other than H it is C–C at 3.34 Å.", "No moments survive from a start with parallel spins.", "The band gap is indirect, from the zone-boundary point k = (0, 0.5, 0.5) to a point near k = (−0.06, 0.24, 0.01). The least direct gap lies at the zone-boundary point k = (0, 0.5, 0). Here k is in the reciprocal axes of the conventional cell."]}, "run_times": {"relaxation_and_ground_state": ["The learned potential PET-MAD, first guess at the structure, which DFT may not use (38 atoms): 18 s on 4 vCPUs (AMD EPYC).", "r²SCAN+rVV10 single point, 2 runs (38 atoms, 36 k-points, spin-polarised): 11 to 14 s each on 16 vCPUs (AMD EPYC).", "r²SCAN+rVV10 relaxation, 5 runs (38 atoms): from 6 s (18 k-points, 3 steps) to 24 s (36 k-points, 14 steps) on 16 vCPUs (AMD EPYC), summing to 72 s.", "r²SCAN+rVV10 single point with band energies, 3 runs (38 atoms, 36 k-points): from 10 s (bands at 15 k-points) to 19 s (bands at 104 k-points) on 16 vCPUs, summing to 42 s.", "Together these used 38 vCPU-minutes."]}}